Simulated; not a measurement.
{"formula": "Sm", "space_group": "R-3m", "property": "the elastic constants, and the bulk, shear and Young's moduli, in HSE06", "method": {"name": "small strains in HSE06, starting from the crystal as relaxed in HSE06", "program": "dft", "run_in": "HSE06", "by_quantity": ["elastic constant C₁₁, elastic constant C₁₂, elastic constant C₁₃, elastic constant C₃₃, elastic constant C₄₄, elastic constant C₆₆, isotropic Poisson's ratio, isotropic shear modulus, isotropic Young's modulus: HSE06; perhaps far from converged in the k-mesh"], "in_general": "The crystal is relaxed in HSE06, with D3 dispersion if its ground state is in HSE06+D3 or has layers, chains or molecules, and strained slightly along each independent direction, in its magnetic order. Each cell's atoms are relaxed on a coarse k-mesh, and r²SCAN's change of stress on a fine one corrects for that, except in magnetic, correlated or nearly gapless insulators. The moduli are Hill's means at 0 K. The DFT code relaxes the crystal and each strained cell's atoms, and gives the stresses. Our own scripts combine them and fit the constants.", "caveats": ["A hybrid's shear constants of a metal may be far from converged on this k-mesh, and any instability may be the mesh's. In one test in PBE0, C₁₁ − C₁₂ ran from −29 to +86 GPa over five meshes.", "Those differ slightly, which adds to the error of any difference between the runs, and can by itself fail a check.", "Our PAW files hold the 4f electrons of Sm in the core, as those of a trivalent ion, so its 4f moments and levels are left out unless a method treats that shell by name."]}, "caution": "Some of these results are doubtful; see the notes after them.", "values": {"bulk_modulus_in_HSE06_in_GPa": 33, "shear_modulus_in_HSE06_in_GPa": 24, "Young's_modulus_in_HSE06_in_GPa": 58}, "structure": {"cell": {"a": 3.709, "c": 26.637}, "sites": [["Sm", "3a", 0, 0, 0], ["Sm", "6c", 0, 0, 0.2227]], "relaxed_in": "HSE06", "starting_structure": "a measured one from the Crystallography Open Database"}, "notes_on_the_results": {"notes": ["The DFT code strained the relaxed crystal in HSE06. Its largest moment is 0.28 μB. Its stresses are corrected for a coarse k-mesh by runs of r²SCAN. r²SCAN has next to no gap there, so that correction is rough. In our tests on six metals, a third fewer k-points along each axis of the coarse mesh moved the bulk modulus by up to 1% and the shear modulus by up to 17%. None of the six had moments, and a magnet's moduli may move more.", "Elastic constants in GPa (atoms relaxed under strains of about 2%, x along a and y in the plane of a and b): C₁₁ = 68.3, C₁₂ = 18.5, C₁₃ = 13.2, C₃₃ = 73.3, C₄₄ = 20.8, C₁₄ = 4.3.", "A polycrystal, by Hill's mean: bulk modulus 33.3 GPa, shear modulus 23.7 GPa, Young's modulus 57.6 GPa, Poisson's ratio 0.21.", "Held at the hybrid's lattice and not its own, and with its atoms relaxed, r²SCAN gives a bulk modulus of 31.7 GPa and a shear modulus of 21.6 GPa."], "on_the_method": {"caveats": ["The DFT code strained the relaxed crystal in HSE06. Its largest moment is 0.28 μB. Its stresses are corrected for a coarse k-mesh by runs of r²SCAN.", "r²SCAN has next to no gap there, so that correction is rough. In our tests on six metals, a third fewer k-points along each axis of the coarse mesh moved the bulk modulus by up to 1% and the shear modulus by up to 17%."]}}, "run_times": {"this_calculation": ["r²SCAN relaxation in a fixed cell for the elastic constants, 10 runs (3 atoms, 20×20×20 k-mesh, spin-polarised): from 2.3 min (2 steps) to 21 min (3 steps) on 16 vCPUs, summing to 80 min.", "HSE06 relaxation in a fixed cell for the elastic constants, 5 runs (3 atoms, 432 k-points, spin-polarised): from 7.6 min (4 steps) to 27 min (3 steps) on 16 vCPUs, summing to 97 min.", "r²SCAN single point for the elastic constants, 5 runs (3 atoms, 432 k-points, spin-polarised): 42 to 97 s each on 4 vCPUs (AMD EPYC), summing to 6.0 min.", "r²SCAN single point for the elastic constants, 10 runs (3 atoms, 20×20×20 k-mesh, spin-polarised): 1.8 to 11 min each on 16 vCPUs, summing to 58 min.", "HSE06 single point for the elastic constants, unfinished (3 atoms, 675 k-points, spin-polarised): 5.0 h on 16 vCPUs (AMD EPYC).", "Together these used 143 vCPU-hours."]}}